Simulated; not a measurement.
{"formula": "Cd2OTe", "space_group": "I-42d", "property": "phonon spectrum", "method": {"name": "harmonic phonons by finite displacements in r²SCAN", "program": "The DFT code for the forces and phonopy 4.13 for the interpolation, with our own scripts for the force constants and sums", "known_error": "In our tests on crystals that r²SCAN makes metals without moments, the entropy at 298 K was typically 2% from the measured one and at worst 13% too low (13 crystals), the highest optical frequency at Γ, without any longitudinal shift, typically 4% and at worst 14% (14), and the zone's boundary wasn't tested."}, "notes": ["The force constants are from frozen waves at 4 distinct wavevectors, on a superlattice that is at least 11 Å across.", "The electrons are smeared by 0.15 eV, which weakens any anomaly that comes from the Fermi surface.", "The sums over the modes are given whether or not the crystal survives to each temperature, and leave out anharmonicity, thermal expansion and the electrons' part.", "The k-points can move a metal's low modes far: in our tests a denser mesh raised one by half in one metal, and made a large imaginary one real in another.", "An instability that the Fermi surface causes between the calculated wavevectors could be missed, as could a weak one to a uniform strain.", "The Debye temperature is that of a Debye spectrum with the same mean frequency, and can lie far from the usual one, which rests on the sound waves.", "The dispersion's lines are in the reciprocal axes of the conventional cell, and run from Γ up to the wave that doubles the primitive cell. A point with * is interpolated, which is least sure for the lowest branches, and can make a real mode imaginary.", "Wavevectors q are in the reciprocal axes of the conventional cell.", "The values leave out spin–orbit coupling.", "The remaining notes are on the crystal's structure and ground state.", "The gap of an oxide of Zn, Cd, In or tetravalent Sn in r²SCAN is often half the real one."], "caution": "Some of these results are doubtful; see the notes after them.", "values": {"has_imaginary_modes": false, "highest_frequency_cm-1": 424, "optical_frequencies_at_gamma_cm-1": [42, 42, 67, 78, 84, 84, 117, 120, 126, 131, 131, 145, 146, 146, 186, 353, 353, 381, 381, 390, 413], "frequencies_at_zone_boundary_cm-1": {"q = (0, 0, 1)": [27, 27, 48, 48, 52, 52, 78, 78, 99, 99, 126, 126, 143, 143, 147, 147, 157, 157, 367, 367, 369, 369, 422, 422], "q = (1/2, 1/2, 0)": [28, 28, 35, 35, 51, 51, 76, 76, 114, 114, 125, 125, 138, 138, 143, 143, 160, 160, 367, 367, 372, 372, 404, 404], "q = (1/2, 0, 1/2)": [30, 37, 49, 49, 58, 61, 78, 87, 99, 103, 115, 125, 130, 134, 143, 147, 161, 170, 368, 376, 379, 384, 411, 416]}, "dispersion_cm-1": {"(ζ, 0, 0)": {"ζ = 0": [0, 0, 0, 42, 42, 67, 78, 84, 84, 117, 120, 126, 131, 131, 145, 146, 146, 185, 353, 353, 381, 381, 390, 413], "ζ = 1/4*": [22, 27, 45, 47, 49, 62, 75, 75, 87, 111, 123, 124, 132, 140, 145, 146, 148, 180, 359, 369, 377, 384, 398, 412], "ζ = 1/2*": [30, 40, 44, 53, 53, 66, 77, 86, 96, 100, 123, 124, 132, 134, 140, 148, 161, 169, 368, 375, 378, 391, 408, 415], "ζ = 3/4*": [32, 41, 41, 50, 51, 61, 76, 82, 98, 105, 127, 130, 132, 136, 138, 149, 160, 161, 370, 372, 372, 382, 418, 419], "ζ = 1": [27, 27, 48, 48, 52, 52, 78, 78, 99, 99, 126, 126, 143, 143, 147, 147, 157, 157, 367, 367, 369, 369, 422, 422]}, "(ζ, ζ, 0)": {"ζ = 0": [0, 0, 0, 42, 42, 67, 78, 84, 84, 117, 120, 126, 131, 131, 145, 146, 146, 185, 353, 353, 381, 381, 390, 413], "ζ = 1/8*": [19, 19, 34, 42, 46, 64, 75, 81, 84, 114, 122, 126, 131, 138, 145, 146, 146, 183, 359, 360, 379, 382, 394, 412], "ζ = 1/4*": [32, 34, 39, 46, 53, 60, 75, 80, 81, 110, 123, 131, 131, 143, 144, 145, 149, 177, 367, 369, 375, 382, 399, 410], "ζ = 3/8*": [31, 32, 40, 41, 52, 52, 72, 80, 100, 113, 124, 128, 136, 141, 142, 145, 154, 168, 368, 369, 374, 376, 401, 407], "ζ = 1/2": [28, 28, 35, 35, 51, 51, 76, 76, 114, 114, 125, 125, 138, 138, 143, 143, 160, 160, 367, 367, 372, 372, 404, 404]}, "(0, 0, ζ)": {"ζ = 0": [0, 0, 0, 42, 42, 67, 78, 84, 84, 117, 120, 126, 131, 131, 145, 146, 146, 185, 353, 353, 381, 381, 390, 413], "ζ = 1/4*": [13, 13, 27, 42, 42, 65, 75, 84, 84, 117, 125, 128, 130, 130, 146, 146, 146, 183, 354, 354, 380, 380, 394, 415], "ζ = 1/2*": [23, 23, 42, 42, 47, 61, 72, 82, 82, 115, 129, 129, 134, 135, 145, 146, 146, 176, 358, 358, 378, 378, 403, 421], "ζ = 3/4*": [27, 27, 46, 46, 52, 56, 79, 79, 84, 110, 127, 127, 139, 145, 146, 147, 147, 167, 362, 362, 373, 373, 414, 424], "ζ = 1": [27, 27, 48, 48, 52, 52, 78, 78, 99, 99, 126, 126, 143, 143, 147, 147, 157, 157, 367, 367, 369, 369, 422, 422]}}, "density_of_states": {"bin_width_cm-1": 25, "percent_of_modes": [1, 16, 11, 9, 9, 22, 7, 1, 0, 0, 0, 0, 0, 0, 9, 8, 8]}, "mean_frequency_cm-1": 170, "mean_frequency_by_element_cm-1": {"Cd": 103, "O": 368, "Te": 105}, "debye_temperature_of_the_mean_frequency_K": 325, "widest_gap_cm-1": 168, "branch_groups": [{"branches": 18, "range_cm-1": [0, 185], "kinetic_energy_percent": {"Cd": 65, "Te": 33}}, {"branches": 6, "range_cm-1": [353, 424], "kinetic_energy_percent": {"O": 94}}], "zero_point_energy_meV_per_atom": 31.5, "vibrational_free_energy_meV_per_atom": {"50 K": 30, "100 K": 24, "200 K": -1, "298 K": -36, "600 K": -186, "1000 K": -444}, "vibrational_entropy_J_per_K_mol_atoms": {"50 K": 7.5, "100 K": 16.8, "200 K": 29.9, "298 K": 38.7, "600 K": 55.4, "1000 K": 68.0}, "isochoric_heat_capacity_J_per_K_mol_atoms": {"50 K": 10.4, "100 K": 16.3, "200 K": 21.2, "298 K": 23.0, "600 K": 24.4, "1000 K": 24.7}, "isochoric_specific_heat_at_298_K_J_per_g_K": 0.25, "mean_on_site_force_constant_N_per_m": {"Cd": 97, "O": 133, "Te": 100}, "rms_displacement_along_one_axis_at_298_K_Å": {"Cd": 0.132, "O": 0.107, "Te": 0.123}, "rms_displacement_along_one_axis_at_0_K_Å": {"Cd": 0.046, "O": 0.059, "Te": 0.042}, "rms_displacement_by_axis_at_298_K_Å": {"Cd": {"c": 0.13, "perpendicular to c": 0.133}, "O": {"c": 0.105, "perpendicular to c": 0.108}, "Te": {"c": 0.132, "perpendicular to c": 0.118}}}, "structure": {"cell": {"a": 5.796, "c": 11.328}, "sites": [["Cd", "8d", 0.1557, 0.25, 0.125], ["O", "4a", 0, 0, 0], ["Te", "4b", 0, 0, 0.5]], "relaxed_in": "r²SCAN", "starting_structure": "a calculated one from the Alexandria database"}, "ground_state": {"method": "r²SCAN", "program": "dft", "energy_above_hull_meV_per_atom": 125, "magnetic_order": "none"}, "notes_on_the_results": {"notes": ["The zone's boundary is listed only where a wave doubles the cell. The softest mode there has 66% of its kinetic energy on Cd and 33% on Te.", "It's calculated as a metal, without LO–TO splitting, so if the real crystal has a gap, the top of each band of modes may be too low.", "The remaining notes are on the crystal's structure and ground state.", "Spin–orbit coupling takes the ground state's density of states at the Fermi level from 0.00 to 0.05 per eV per atom."]}, "run_times": {"this_property": ["r²SCAN single point (8 atoms, 576 k-points): 33 s on 4 vCPUs (AMD EPYC).", "r²SCAN single point, 30 runs: from 29 s (8 atoms, 576 k-points) to 2.5 min (16 atoms, 288 k-points) on 16 vCPUs, summing to 31 min.", "phonopy, phonon spectrum and thermal properties from given force constants (8 atoms): 2 s on 4 vCPUs (AMD EPYC).", "phonopy, phonon density of states from given force constants (8 atoms): 2 s on 4 vCPUs (AMD EPYC).", "phonopy, phonon dispersion from given force constants (8 atoms): 2 s on 4 vCPUs (AMD EPYC).", "Together these used 8.3 vCPU-hours."]}}